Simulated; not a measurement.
{"formula": "CsLiPaSe3", "space_group": "Cmcm", "property": "magnetic ground state among collinear orders", "method": {"name": "r²SCAN+rVV10", "program": "dft", "known_error": "On compounds of Ce, Yb and the actinides in our tests, it told rightly whether a magnet has a net moment or is an antiferromagnet in 29 of 41, and gave moments to 30 of 43 that have no magnetic order. Its competing phases and elements may have used any of our builds. Put on one zero, their energies agreed within 0.13 meV per atom in nine of ten, but about one magnetic run in fifty ended in another state."}, "notes": ["The moments are spins alone, and a site's is that within a sphere whose radius is about 0.4 of its atom's shortest bond.", "The values with spin–orbit coupling rest on a further run, with no atom moved and the spins started along c. All the others leave it out.", "Few compounds of Pa have been made, so a missing competing phase is likelier than usual.", "A partly filled 5f shell has several states in r²SCAN, and a calculation can end in one that is up to 0.1 eV per atom above the lowest, with another gap and another ranking of the magnetic orders.", "The moments on protactinium are the spins alone, without the orbital moment, which opposes the spin and is usually as large or larger. The real moments on protactinium, and their order, may be quite different, or they may vanish.", "r²SCAN puts the filled 5f levels of protactinium too high and the empty ones too low, so the real gap may be much wider than r²SCAN's.", "With spin–orbit coupling a gap in r²SCAN+rVV10 is usually too narrow, so it needn't be nearer the real one than the gap without."], "caution": "Some of these results are doubtful; see the notes after them.", "values": {"magnetic_order": "antiferromagnetic", "kind_of_order_is_decided_in_this_method": true, "net_moment_μB_per_formula_unit": 0.0, "site_moments_μB": {"Pa": [0.99, -0.99]}, "with_spin_orbit": {"sizes_of_spin_moments_μB": {"Pa": 0.9}}, "without_it_on_the_same_k_points": {"sizes_of_spin_moments_μB": {"Pa": 0.99}}, "list_of_orders": [{"order": "spins opposed in all of the Pa–Pa pairs at 4.20 Å, half at 5.53 Å and half at 8.02 Å", "energy_meV_per_magnetic_atom": -182}, {"order": "spins opposed in none of the Pa–Pa pairs at 4.20 Å, half at 5.53 Å and none at 8.02 Å", "energy_meV_per_magnetic_atom": -180}, {"order": "spins opposed in none of the Pa–Pa pairs at 4.20 Å, half at 5.53 Å and all at 8.02 Å", "energy_meV_per_magnetic_atom": -180}, {"order": "the ground state's order (spins opposed in all of the Pa–Pa pairs at 4.20 Å, all at 5.53 Å and half at 8.02 Å)", "energy_meV_per_magnetic_atom": -3.6}, {"order": "parallel spins", "energy_meV_per_magnetic_atom": 0}]}, "structure": {"cell": {"a": 4.282, "b": 15.323, "c": 11.085}, "sites": [["Cs", "4c", 0, 0.2606, 0.25], ["Li", "4c", 0, 0.5406, 0.25], ["Pa", "4a", 0, 0, 0], ["Se", "4c", 0, 0.9512, 0.25], ["Se", "8f", 0, 0.3799, 0.5495]], "relaxed_in": "r²SCAN+rVV10", "starting_structure": "a calculated one from the Open Quantum Materials Database"}, "ground_state": {"method": "r²SCAN+rVV10", "program": "dft", "energy_above_hull_meV_per_atom": 0}, "notes_on_the_results": {"notes": ["By their coarse meshes of k-points, the list's energies can be several meV off.", "Spins are opposed in all of the Pa–Pa pairs at 4.28 Å and in all at 5.54 Å. The spins form alternating (112) layers, 3.3 Å apart. The pairs that Se bridges at over 140° are Pa–Se–Pa at 5.54 Å (150°), all opposed.", "This is the lowest state found from ten collinear starts. The list's distances and energies, per Pa, are from rougher runs with fewer k-points, on the structure to which parallel spins first relaxed. With the two compared states relaxed and with the full k-points, this state lies 3.7 meV per Pa below parallel spins. The order that is lowest in the list ends 0.9 meV per Pa above this one. The list leaves out further states, from −1.9 up. In the list, the state at 0 is a metal.", "The list's differences are far larger than the final runs', so its states probably have other fillings of the orbitals, and those differences aren't couplings of the spins.", "The ground state's band edges weren't searched for again with spin–orbit coupling, so its gap with that may be too wide."]}}